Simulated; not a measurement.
{"formula": "TiMnRuSb", "space_group": "F-43m", "property": "electronic permittivity and Born charges", "method": {"name": "HSE06 perturbation theory, with the ions held, on the structure from r²SCAN", "program": "dft", "known_error": "In our tests of HSE06 on 19 crystals without moments, the electronic permittivity was typically 2% from the measured one, and at worst 35% too low."}, "notes": ["The indices and the reflectance, at normal incidence, hold well below the gap and above the vibrations, and the polarisability is by Clausius and Mossotti's relation.", "The structure's stability wasn't tested in HSE06.", "The values leave out spin–orbit coupling."], "caution": "Some of these results are doubtful; see the notes after them.", "structure": {"cell": {"a": 6.143}, "sites": [["Ti", "4a", 0, 0, 0], ["Mn", "4c", 0.25, 0.25, 0.25], ["Ru", "4d", 0.75, 0.75, 0.75], ["Sb", "4b", 0.5, 0.5, 0.5]], "relaxed_in": "r²SCAN", "starting_structure": "a calculated one from the Open Quantum Materials Database"}, "values": {"electronic_permittivity": 19.3, "refractive_index": 4.4, "principal_refractive_indices": [4.396, 4.396, 4.396], "birefringence": 0.0, "reflectance_below_the_gap": 0.396, "electronic_polarisability_Å3_per_formula_unit": 11.9, "electronic_permittivity_tensor": [[19.3, 0, 0], [0, 19.3, 0], [0, 0, 19.3]], "born_charges_e": [{"site": "Ti", "mean": 5.3}, {"site": "Mn", "mean": -4.3}, {"site": "Ru", "mean": -6.27}, {"site": "Sb", "mean": 5.26}]}, "ground_state": {"method": "r²SCAN", "program": "dft", "energy_above_hull_meV_per_atom": 204, "magnetic_order": "none"}, "notes_on_the_results": {"notes": ["Where the gap without exact exchange is narrow or closed, as it is here, HSE06's electronic permittivity can be far off.", "The remaining notes are on the crystal's structure and ground state.", "In r²SCAN, a gap as narrow as this crystal's is often half the real one, or less."]}, "run_times": {"this_property": ["HSE06 single point (4 atoms, 5×5×5 k-mesh): 11 s on 16 vCPUs (Intel Xeon).", "HSE06 DFPT permittivity and Born charges with their ground state (4 atoms, 5×5×5 k-mesh, further k-points of its own for the field's response): 45 s on 16 vCPUs (Intel Xeon).", "Together these used 15 vCPU-minutes."]}}